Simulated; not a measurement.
{"property": "core-level binding energies and their shifts (XPS)", "surface": "bare RuAl(110)", "species": "XeF2 (xenon difluoride), after a reaction on the surface. It is split into Xe (bonded to the surface's Ru), F (bonded to the surface's Al) and F (bonded to the surface's Al and Ru). Within the adsorbate 2 Xe–F bonds opened.", "structure_from": "r²SCAN+rVV10 in our DFT code relaxed it, after a search with a learned potential. That search was for the whole adsorbate and met this product on the way, so other products may lie lower, and the barrier to it wasn't calculated. In that functional it lies at -6.48 eV from the clean slab and the free adsorbate.", "series": ["Core levels of the products of the adsorption of fluorinating gases on bare RuAl(110), changing the gas", "Core levels of the products of the adsorption of XeF2 on bare silicides and aluminides, changing the compound"], "slab": "The slab was cut from the bulk crystal, with 4 atomic layers. The lowest 2 are held at the bulk's places. Here its cell has 32 Ru, 32 Al, Xe and 2 F in all, on 1.00 nm², which makes 1.00 of the added species per nm².", "definition": "A binding energy is the energy that takes one electron out of that atom's core shell, with the other electrons relaxed and the nuclei held, as in the main line of an X-ray photoelectron spectrum (XPS). It counts from the Fermi level. For a shift from a gas, the clean face's work function is added. A shift is this line less the other, so that a positive one is a higher binding energy. Its initial-state part is the change in the depth of the shell's Kohn–Sham level without a hole, and its final-state part is the rest, which is negative where the hole is better screened. Satellites, multiplets and vibrations are left out.", "method": "Plane-wave PAW DFT in VASP 6.6.1, in r²SCAN, RPBE and PBEsol, all on that one structure, with a cutoff of 450 eV, real-space projectors, Gaussian smearing of 0.15 eV, a Γ-centred 3×3 mesh, and the Coulomb kernel cut off across the vacuum. The PAW files are Ru, Al_GW, Xe_GW and F. Each energy is the difference of two self-consistent total energies, with and without the hole (ΔSCF). The hole is spherical and has no spin, and the rest of the core is frozen. The runs have no spin. The electron goes to the Fermi level. Our own classical correction, for a charge and its mirror image with the calculated dipole, takes out the repulsion of the hole's periodic images. Charges are Bader's, from critic2, and count the hole's own. They're only a rough guide to a shift, since a hole makes its atom's basin swell, and the border between two atoms of one element moves easily. So a species' gain of Bader electrons overstates what the hole draws from the slab, most of all where its atom is bonded to the surface. A bond here is a distance within about 0.4 Å of the sum of two covalent radii.", "scale": "The calculation gives only differences, so each functional is made to match one measured line of each element, which no shift depends on: Xe 3d5/2 at 676.7 eV in Xe gas (as given by Schippers et al., 2014); F 1s at 694.31 eV in HF gas (as given by Beach, 1985); Ru 3d5/2 at 280 eV from the Fermi level in ruthenium (as given by the X-Ray Data Booklet); Al 2p3/2 at 72.7 eV from the Fermi level in aluminium (as given by Preobrajenski et al., 2021).", "known_errors": "Our lab check was on faces of metals, clean and with atoms or small molecules. r²SCAN missed 19 measured shifts of the substrate's own top atoms by 0.07 eV on average, or 20% of their mean size (RPBE by 0.06 eV and PBEsol by 0.06 eV), and by 0.1 at most, and had the right sign in 15 of the 15 of 0.2 eV or more. It missed 34 binding energies by 0.20 eV on average, or 0.05% (RPBE by 0.26 eV and PBEsol by 0.27 eV), and by 0.7 at most. In a change of those from one species or surface to another it missed by 0.29 eV, or 23% of the changes' mean size. That met our own marks. It had no case like this one, with such a species on this sort of substrate, so these values' errors may be larger. The scale of Ru and Al is set in a metallic crystal, and carries over to other materials less well. On such scales r²SCAN's binding energies of gases were off from measurements by -0.1 to +0.1 eV for Sn, -1.2 to -0.3 eV for Ti, -1.1 to -0.3 eV for Cr, +0.3 to +0.4 eV for Fe and +0.2 to +0.9 eV for Co (at most 0.3%), and no other element was tested. A distance between such a line and another element's has that error too, and shifts between like compounds should be surer. On the molecules by which we chose the PAW files, r²SCAN's shifts differed on average from those of all-electron PySCF, whose whole core relaxes, by 0.04 eV for Xe (1%; 2 molecules; 0.05 eV in the final-state part alone), 0.03 eV for F (3%; 8 molecules; 0.01 eV in the final-state part alone), 0.34 eV for Ru (5%; 3 molecules; 0.07 eV in the final-state part alone) and 0.15 eV for Al (6%; 6 molecules; 0.09 eV in the final-state part alone). In tests on Al, Cu or Ru, a line moved by 0.02 eV on average and 0.07 at most with the holes twice as far apart, at the same coverage (6 holes, in PBEsol); by 0.01 eV on average and 0.02 at most with a finer k-mesh (6 holes, in PBEsol); by 0.04 eV on average and 0.14 at most with a cutoff of 600 eV and exact projectors (6 holes, in r²SCAN). At the top of a tall species the holes' distance moved one by 0.11 eV. No thicker slab of a metal was tested. No shift of a surface species from a free molecule was checked against measurements, and such a one also has the error of the face's vacuum level. The lines are for this coverage, and include the field of the species in the other cells. In three PBEsol tests outside metals, a quarter of the coverage moved a line by 0.14 to 0.37 eV, or 14 to 27% of the species' change to the vacuum level. A line also depends on its structure: bonds 0.02 Å shorter moved one molecule's Hf 4f by 0.22 eV.", "substrate": {"about": "Its own lines are of a hole in a supercell of 128 atoms of the bulk crystal, at the slab's calculated lattice. The scales' crystals have lattices of their own, so even a pure metal's line can differ a little from the one that sets its scale.", "binding_energy_eV": {"Ru 3d5/2": {"r²SCAN": 278.67, "RPBE": 278.71, "PBEsol": 278.68}, "Al 2p3/2": {"r²SCAN": 71.62, "RPBE": 71.71, "PBEsol": 71.67}}, "clean_face's_work_function_eV": {"r²SCAN": 4.75, "RPBE": 4.58, "PBEsol": 4.8}, "work_function_with_the_species_in_r²SCAN_eV": 4.63}, "lines": [{"line": "Xe 3d5/2", "atom": "Xe1", "which_is": "Xe, bonded to Ru of the surface", "atoms_like_it_with_itself": 1, "bond_lengths_ang": {"surface Ru": [2.93]}, "height_over_the_clean_face's_outermost_heavy_atom_ang": 3.0, "binding_energy_eV": {"r²SCAN": 670.21, "RPBE": 670.24, "PBEsol": 670.13}, "shifts": [{"from": "free XeF2's Xe bonded to 2 F", "eV": {"r²SCAN": -4.66, "RPBE": -4.65, "PBEsol": -4.55}, "initial-state_part_in_r²SCAN_eV": -2.18, "final-state_part_in_r²SCAN_eV": -2.48}], "in_r²SCAN": {"bader_charge_without_and_with_the_hole_e": [0.07, 0.77], "species'_gain_of_bader_electrons_with_the_hole": 0.35, "correction_for_the_hole's_images_already_included_eV": -0.09}}, {"line": "F 1s", "atom": "F2", "which_is": "F, bonded to Al of the surface", "atoms_like_it_with_itself": 1, "bond_lengths_ang": {"surface Al": [1.76]}, "height_over_the_clean_face's_outermost_heavy_atom_ang": 1.5, "binding_energy_eV": {"r²SCAN": 684.09, "RPBE": 684.03, "PBEsol": 684.14}, "shifts": [{"from": "free XeF2's F bonded to Xe", "eV": {"r²SCAN": -2.51, "RPBE": -2.66, "PBEsol": -2.52}, "initial-state_part_in_r²SCAN_eV": 0.05, "final-state_part_in_r²SCAN_eV": -2.56}], "in_r²SCAN": {"bader_charge_without_and_with_the_hole_e": [-0.85, -0.11], "species'_gain_of_bader_electrons_with_the_hole": 0.29, "correction_for_the_hole's_images_already_included_eV": -0.01}}, {"line": "F 1s", "atom": "F3", "which_is": "F, bonded to Al and Ru of the surface", "atoms_like_it_with_itself": 1, "bond_lengths_ang": {"surface Al": [1.76], "surface Ru": [2.41]}, "height_over_the_clean_face's_outermost_heavy_atom_ang": 1.5, "binding_energy_eV": {"r²SCAN": 684.09, "RPBE": 684.03, "PBEsol": 684.14}, "shifts": [{"from": "free XeF2's F bonded to Xe", "eV": {"r²SCAN": -2.51, "RPBE": -2.66, "PBEsol": -2.52}, "initial-state_part_in_r²SCAN_eV": 0.05, "final-state_part_in_r²SCAN_eV": -2.56}], "in_r²SCAN": {"bader_charge_without_and_with_the_hole_e": [-0.85, -0.11], "species'_gain_of_bader_electrons_with_the_hole": 0.29, "correction_for_the_hole's_images_already_included_eV": -0.01}}, {"line": "Ru 3d5/2", "atom": "Ru4", "which_is": "surface Ru bonded to 6 Al and 4 Ru, and to F of the species", "atoms_like_it_with_itself": 1, "bond_lengths_ang": {"Al": [2.49, 2.53, 2.56, 2.62, 2.62, 2.72], "Ru": [2.77, 2.95, 2.98, 3.19], "species F": [2.41]}, "height_over_the_clean_face's_outermost_heavy_atom_ang": 0.0, "binding_energy_eV": {"r²SCAN": 278.52, "RPBE": 278.56, "PBEsol": 278.56}, "shifts": [{"from": "the substrate's own line", "eV": {"r²SCAN": -0.15, "RPBE": -0.15, "PBEsol": -0.12}, "initial-state_part_in_r²SCAN_eV": -0.01, "final-state_part_in_r²SCAN_eV": -0.14}], "in_r²SCAN": {"bader_charge_without_and_with_the_hole_e": [-1.5, -1.37], "correction_for_the_hole's_images_already_included_eV": 0.0}}, {"line": "Al 2p3/2", "atom": "Al5", "which_is": "surface Al bonded to 6 Ru and 2 Al, and to F of the species", "atoms_like_it_with_itself": 2, "bond_lengths_ang": {"Ru": [2.51, 2.53, 2.6, 2.6, 2.72, 2.74], "Al": [2.88, 3.01], "species F": [1.76]}, "height_over_the_clean_face's_outermost_heavy_atom_ang": 0.1, "binding_energy_eV": {"r²SCAN": 72.27, "RPBE": 72.34, "PBEsol": 72.29}, "shifts": [{"from": "the substrate's own line", "eV": {"r²SCAN": 0.65, "RPBE": 0.63, "PBEsol": 0.62}, "initial-state_part_in_r²SCAN_eV": 0.61, "final-state_part_in_r²SCAN_eV": 0.04}], "in_r²SCAN": {"bader_charge_without_and_with_the_hole_e": [1.99, 0.86], "correction_for_the_hole's_images_already_included_eV": 0.0}}, {"line": "Ru 3d5/2", "atom": "Ru6", "which_is": "surface Ru bonded to 6 Al and 4 Ru, and to Xe of the species", "atoms_like_it_with_itself": 1, "bond_lengths_ang": {"Al": [2.51, 2.52, 2.57, 2.6, 2.61, 2.66], "Ru": [2.79, 2.99, 2.99, 3.25], "species Xe": [2.93]}, "height_over_the_clean_face's_outermost_heavy_atom_ang": 0.0, "binding_energy_eV": {"r²SCAN": 278.58, "RPBE": 278.62, "PBEsol": 278.62}, "shifts": [{"from": "the substrate's own line", "eV": {"r²SCAN": -0.09, "RPBE": -0.08, "PBEsol": -0.06}, "initial-state_part_in_r²SCAN_eV": 0.0, "final-state_part_in_r²SCAN_eV": -0.09}], "in_r²SCAN": {"bader_charge_without_and_with_the_hole_e": [-1.77, -1.61], "correction_for_the_hole's_images_already_included_eV": 0.0}}], "agreement_of_the_functionals": {"shifts_whose_sign_they_agree_on": 5, "shifts_whose_sign_they_disagree_on": 0, "other_shifts_within_0.1_eV_of_zero_in_one_or_more": 1, "their_mean_span": "0.08 eV, or 5% of the shifts' mean size"}, "clean_face's_top_atoms'_binding_energies_in_r²SCAN_eV": ["Ru bonded to 6 Al and 4 Ru, 0.0 Å deep: 278.53", "Al bonded to 6 Ru and 4 Al, 0.0 Å deep: 71.71", "Al bonded to 8 Ru and 6 Al, 2.1 Å deep: 71.68", "Ru bonded to 8 Al and 6 Ru, 2.1 Å deep: 278.81"], "structure": {"about": "In Å, with z along the outward normal. The atoms with lines are numbered, and the rest of the species and the slab's nearest atoms follow.", "cell_ang": [[11.907, 0.0, 0.0], [-5.954, 8.42, 0.0], [0.0, 0.0, 20.0]], "atoms": ["Xe1 0.00 0.00 0.00", "F2 -1.74 2.92 -1.45", "F3 -1.60 -2.88 -1.45", "Ru4 -0.31 -4.24 -2.98", "Al5 -1.70 1.94 -2.91", "Ru6 -0.08 0.02 -2.93", "Al -1.71 -1.90 -2.91", "Ru -3.08 4.29 -2.99", "Al 1.24 -6.18 -3.00", "Ru -0.31 4.29 -2.99", "Al -1.69 -4.21 -5.10", "Ru -3.33 0.02 -3.03", "Ru -3.09 -4.27 -3.00", "Al -1.67 -6.41 -3.00", "Al 1.27 0.02 -5.11", "Ru -3.17 2.12 -5.04", "Ru -0.22 2.13 -5.04", "Al 1.29 2.23 -3.02", "Al 1.32 -2.18 -3.03", "Al 1.28 -4.19 -5.05", "Al -1.68 0.02 -5.06", "Ru 2.71 0.03 -3.01", "Ru -0.20 -6.30 -5.08", "Ru -0.23 -2.09 -5.04", "Al -1.69 4.24 -5.10", "Al 1.27 6.21 -3.00"]}, "run_times": ["the ground state of a slab in VASP, in PBEsol and then RPBE and then r²SCAN (67 atoms): 1,102 s on 16 vCPUs (Intel Xeon).", "a core hole of a slab in VASP, in PBEsol and then RPBE and then r²SCAN, 6 runs (67 atoms): 630 to 1,481 s each on 16 vCPUs (AMD EPYC, Intel Xeon)."]}